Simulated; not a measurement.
{"formula": "TlSb(CO3)2", "space_group": "C2/c", "property": "Mössbauer parameters", "of": {"nucleus": "121Sb"}, "method": {"name": "r²SCAN+rVV10", "program": "dft", "known_error": "In our tests its isomer shifts missed 16 measured ones by 0.5 mm/s on average, and its quadrupole couplings missed 83 measured ones of various elements, three of them Sb's, by 10% in the median."}, "notes": ["The parameters are for atoms at rest. Velocities are for the γ ray of 37.13 keV. The coupling is eQVzz, for the ground level's tabulated quadrupole moment Q of −543 mb (Stone, IAEA, INDC(NDS)-0833, 2021).", "The isomer shift is against InSb, from the density at the nucleus by a straight line that is fitted to the measured shifts of 16 sites. In our tests that line put InSb itself at +0.47 mm/s, and not at zero. How well it ranks similar crystals hasn't been tested.", "Spin–orbit coupling is left out, which can move the gradients at and beside Tl and Sb. In our tests it moved some heavy elements' by next to nothing, and Bi's in Bi₂Se₃ by over half.", "The remaining notes are on the crystal's structure and ground state.", "The gap in r²SCAN+rVV10 is typically 20 to 30% too narrow, by our tests.", "With spin–orbit coupling a gap in r²SCAN+rVV10 is usually too narrow, so it needn't be nearer the real one than the gap without."], "caution": "The crystal's structure or ground state is in some doubt; see the notes after the results.", "values": {"sites": {"Sb": {"isomer_shift_mm_per_s": -7.03, "quadrupole_coupling_mm_per_s": 13.24, "Vzz_1e21_V_per_m2": -30.2, "asymmetry": 0.48, "Vzz_axis": "along b"}}}, "structure": {"cell": {"a": 10.645, "b": 8.009, "c": 7.811, "beta": 120.03}, "sites": [["Tl", "4e", 0, 0.0446, 0.25], ["Sb", "4e", 0, 0.5747, 0.25], ["C", "8f", 0.2119, 0.3831, 0.2958], ["O", "8f", 0.0774, 0.3853, 0.1375], ["O", "8f", 0.1857, 0.1927, 0.6987], ["O", "8f", 0.2182, 0.4722, 0.4394]], "relaxed_in": "r²SCAN+rVV10", "starting_structure": "a calculated one from the Alexandria database"}, "ground_state": {"method": "r²SCAN+rVV10", "program": "dft", "energy_above_hull_meV_per_atom": 37, "magnetic_order": "none"}, "notes_on_the_results": {"notes": ["By Löwdin's projections, Sb's valence shell holds 1.78 s and 1.66 p electrons, of which the p orbital along the axis of Vzz holds 0.71 electrons, and the two across it 0.47 each on average. These counts move charge from anions to cations, so they compare only between sites with like neighbours, and to about 0.03 electron. In our tests such counts followed large changes of a gradient, but not always those of about 10%. In a few test crystals an s electron was worth about −19 mm/s of shift, and a p electron +1.", "The remaining notes are on the crystal's structure and ground state.", "The crystal's relaxation moved far from the starting structure.", "The crystal's strongest bonds, judged by their lengths, formed chains before its relaxation, and now form a three-dimensional network."]}, "run_times": {"this_property": ["r²SCAN+rVV10 single point with electric field gradients (20 atoms, 144 k-points): 17 s on 16 vCPUs (Intel Xeon).", "r²SCAN+rVV10 single point (20 atoms, 144 k-points): 15 s on 16 vCPUs (Intel Xeon).", "Together these used 8.5 vCPU-minutes."]}}